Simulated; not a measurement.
{"formula": "PdSbF6", "space_group": "Fm-3m", "property": "Mössbauer parameters", "of": {"nucleus": "121Sb"}, "method": {"name": "r²SCAN", "program": "dft", "known_error": "In our tests its isomer shifts missed 16 measured ones by 0.5 mm/s on average, and its quadrupole couplings missed 83 measured ones of various elements, three of them Sb's, by 10% in the median."}, "notes": ["The parameters are for atoms at rest. Velocities are for the γ ray of 37.13 keV.", "The hyperfine field rests on the calculated magnetic order, leaves out its orbital and dipolar parts, and isn't given as a value. At Sb in Pd₂MnSb it was 15% too large (Phys. Rev. C 13, OSTI 7362589).", "The isomer shift is against InSb, from the density at the nucleus by a straight line that is fitted to the measured shifts of 16 sites. In our tests that line put InSb itself at +0.47 mm/s, and not at zero. How well it ranks similar crystals hasn't been tested.", "The values leave out spin–orbit coupling.", "The remaining notes are on the crystal's structure and ground state.", "Without a U, r²SCAN can turn an insulating oxide or halide with moments into a metal.", "r²SCAN can give a metal moments that are too large, or that the real one lacks, and can choose the wrong order."], "structure": {"cell": {"a": 8.4}, "sites": [["Pd", "4a", 0, 0, 0], ["Sb", "4b", 0.5, 0.5, 0.5], ["F", "24e", 0.2678, 0, 0]], "relaxed_in": "r²SCAN", "starting_structure": "a calculated one from the Alexandria database"}, "values": {"sites": {"Sb": {"isomer_shift_mm_per_s": 4.08, "quadrupole_coupling_mm_per_s": 0, "contact_hyperfine_field_T": null}}}, "ground_state": {"method": "r²SCAN", "program": "dft", "energy_above_hull_meV_per_atom": 96, "magnetic_order": "ferromagnetic"}, "notes_on_the_results": {"notes": ["At Sb the calculation gives a contact hyperfine field of −291.3 T, counted as positive along the crystal's net spin moment.", "By Löwdin's projections, Sb's valence shell holds 1.11 s and 1.39 p electrons. These counts move charge from anions to cations, so they compare only between sites with like neighbours, and to about 0.03 electron. In a few test crystals an s electron was worth about −19 mm/s of shift, and a p electron +1."]}, "run_times": {"this_property": ["r²SCAN single point with electric field gradients (8 atoms, 14×14×14 k-mesh, spin-polarised): 20 s on 16 vCPUs (AMD EPYC).", "r²SCAN single point with electric field gradients (8 atoms, 11×11×11 k-mesh, spin-polarised): 26 s on 4 vCPUs (AMD EPYC).", "r²SCAN single point (8 atoms, 9×9×9 k-mesh, spin-polarised): 21 s on 4 vCPUs (AMD EPYC).", "Together these used 8.5 vCPU-minutes."]}}